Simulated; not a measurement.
{"formula": "K2PdP2", "space_group": "Cmcm", "property": "large polarons", "method": {"name": "r²SCAN+rVV10, by Fröhlich's model and Feynman's solution of it, from the band masses, the Born charges and the vibrations at Γ, with the response to a field in r²SCAN", "program": "dft", "known_error": "In our tests on six simple semiconductors and halides, the electrons' coupling lay within 20% of the value that follows from measurements in five (listed by Devreese, arXiv:cond-mat/0004497) and was half of it in CuCl (whose measured phonon we took from memory), and holes, edges of d or f bands and compounds of Pb, Bi or Po weren't tested."}, "notes": ["Masses are in electron masses, at the polar phonons' energy from each band edge, and α is the Fröhlich coupling. The model leaves out short-range forces, which can trap a carrier whatever its α.", "Here k is in the reciprocal vectors of the cell that is given."], "caution": "Some of these results are doubtful; see the notes after them.", "structure": {"cell": {"a": 6.281, "b": 14.015, "c": 5.838}, "sites": [["K", "4c", 0, 0.2098, 0.25], ["K", "4c", 0, 0.5797, 0.25], ["Pd", "4a", 0, 0, 0], ["P", "8g", 0.1726, 0.8876, 0.25]], "relaxed_in": "r²SCAN+rVV10", "starting_structure": "a calculated one from the Materials Project"}, "values": {"electron_frohlich_coupling": 1.79, "electron_polaron_binding_meV": 35, "electron_polaron_mass_m_e": 1.8, "hole_frohlich_coupling": 2.26, "hole_polaron_binding_meV": 47, "hole_polaron_mass_m_e": 1.7, "mean_longitudinal_polar_phonon_meV": 19}, "ground_state": {"method": "r²SCAN+rVV10", "program": "dft", "energy_above_hull_meV_per_atom": 0, "magnetic_order": "none"}, "notes_on_the_results": {"notes": ["ε∞ is 6.85 and ε₀ is 10.9, and 1/ε∞ − 1/ε₀, as a mean over directions, is 0.0573. The longitudinal polar modes that screen most lie between 12 and 29 meV.", "Electrons, at a point near k = (0.55, 0, 0.35): the conductivity mass is 1.1, and α uses ⟨√m⟩² = 1.4. Summed over the polar modes, α is 1.79, and with a mean phonon of 19 meV the length √(ħ/2mω) is 11.9 Å. The polaron is bound by 35.2 meV, and its mass is 1.8. With the band's anisotropy, the coupling is taken to add to the polaron's mass as α = 2.37 would in a round band. By direction and band, the masses run from about 0.54 to 3.8 or more, so one mass stands for them only roughly.", "Holes, at a point near k = (0.27, 1, 0): the conductivity mass is 0.72, and α uses ⟨√m⟩² = 1.7. Summed over the polar modes, α is 2.26, and with a mean phonon of 20 meV the length √(ħ/2mω) is 10.6 Å. The polaron is bound by 46.6 meV, and its mass is 1.7. With the band's anisotropy, the coupling is taken to add to the polaron's mass as α = 3.75 would in a round band. By direction and band, the masses run from about 0.26 to 36 or more, so one mass stands for them only roughly.", "With so narrow a calculated gap, ε∞ and a light band's mass can be far off, and the polarons' values with them.", "The remaining notes are on the crystal's structure and ground state.", "At its size, the gap in r²SCAN+rVV10 is typically 20 to 40% too narrow, by our tests, and can be under half the real one."]}, "run_times": {"this_property": ["r²SCAN+rVV10 finite-difference Γ-point phonons with their ground state (10 atoms, 96 k-points): 36 s on 16 vCPUs (AMD EPYC).", "r²SCAN DFPT permittivity and Born charges with their ground state (10 atoms, 96 k-points, 252-point k-mesh for the density and further k-points of its own for the field's response): 37 s on 16 vCPUs (AMD EPYC).", "r²SCAN+rVV10 single point with band energies, 2 runs (10 atoms, 36 k-points): 7 s (bands at 196 k-points) and 7 s (bands at 99 k-points) on 16 vCPUs (AMD EPYC).", "r²SCAN+rVV10 single point with band energies, 2 runs (10 atoms, 36 k-points): 6 s (bands at 1 k-point) and 7 s (bands at 14 k-points) on 4 vCPUs (AMD EPYC).", "Together these used 24 vCPU-minutes."]}}